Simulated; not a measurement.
{"formula": "Sr2Cu2NpS5", "space_group": "C2/m", "property": "band gap", "method": {"name": "HSE06, without phonons or spin–orbit coupling", "program": "dft", "known_error": "We have no test on such magnets, and in our tests on four magnetic dioxides of actinides HSE06 missed the measured gap by 0.3 eV on average."}, "notes": ["Whether the gap is direct is judged in the zone of the magnetic cell, which is twice as large as the crystal's primitive cell and folds its bands.", "Spin–orbit coupling, which is left out, splits a partly filled f shell, and may change this gap markedly.", "The remaining notes are on the crystal's structure and ground state.", "A partly filled 5f shell has several states in r²SCAN, and a calculation can end in one that is up to 0.1 eV per atom above the lowest, with another gap and another ranking of the magnetic orders.", "The ground state's moments on neptunium are the spins alone, without the orbital moments that spin–orbit coupling brings. The real moments on neptunium, and their order, may be quite different, or they may vanish.", "r²SCAN puts the filled 5f levels of neptunium too high and the empty ones too low, so the real gap may be much wider than r²SCAN's.", "r²SCAN can choose the wrong magnetic order, or give one to a crystal that really has none."], "caution": "The crystal's structure or ground state is in some doubt; see the notes after the results.", "structure": {"cell": {"a": 13.056, "b": 3.983, "c": 9.298, "beta": 116.16}, "sites": [["Sr", "4i", 0.172, 0, 0.6991], ["Cu", "4i", 0.4406, 0, 0.6993], ["Np", "2a", 0, 0, 0], ["S", "2d", 0, 0.5, 0.5], ["S", "4i", 0.1549, 0, 0.3072], ["S", "4i", 0.3848, 0, 0.0707]], "relaxed_in": "r²SCAN", "starting_structure": "a calculated one, made by putting other elements into a structure from the Materials Project or the Crystallography Open Database and relaxing it with the learned potential PET-OMat"}, "values": {"band_gap_eV": 1.64, "gap_type": "indirect", "least_direct_gap_eV": 1.85, "band_gap_with_spin_orbit_eV": null}, "ground_state": {"method": "r²SCAN", "program": "dft", "energy_above_hull_meV_per_atom": 0, "band_gap_eV": 0.74, "band_gap_with_spin_orbit_eV": 0.67, "magnetic_order": "antiferromagnetic", "kind_of_order_is_decided_in_this_method": false}, "notes_on_the_results": {"notes": ["HSE06 with spin–orbit coupling isn't set up here for magnets. The change that the coupling makes in r²SCAN would leave a gap of 1.57 eV, but what it does to this partly filled shell there needn't hold in HSE06.", "The remaining notes are on the crystal's structure and ground state.", "The magnetic order is undecided, since the lowest states are too close to rank with confidence.", "The gap depends on the order: in r²SCAN and on the same k-points, another state, with a net moment of 3.0 μB per formula unit, has a gap that is 0.08 eV narrower."]}, "run_times": {"this_property": ["HSE06 single point with band energies (20 atoms, 24 k-points, bands at 6 k-points, spin-polarised): 12 min on 16 vCPUs (AMD EPYC).", "HSE06 single point with band energies (20 atoms, 24 k-points, bands at 6 k-points, spin-polarised): 12 min on 32 vCPUs (Intel Xeon).", "PBEsol+U single point, 2 runs (20 atoms, 10 k-points, spin-polarised): 35 to 88 s each on 4 vCPUs (Intel Xeon).", "PBEsol+U single point (20 atoms, 10 k-points, spin-polarised): 62 s on 16 vCPUs (Intel Xeon).", "PBEsol+U search for the lowest filling of the orbitals (20 atoms, 10 k-points, spin-polarised, light settings): 5.0 min on 4 vCPUs (Intel Xeon).", "Together these used 10 vCPU-hours."]}}